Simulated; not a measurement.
{"formula": "Ba3Ag2Bi4", "space_group": "C2/m", "property": "optical response and colour of a metal", "method": {"name": "r²SCAN+rVV10", "program": "dft", "known_error": "In our tests on 21 metals, its reflectance near 633 nm missed the measured one by 4 percentage points in the median, but by 19 to 28 in copper, TiN and AuAl₂, and in an earlier test by 38 in VN."}, "notes": ["The spectrum is that of independent particles, without local fields or spin–orbit coupling. The free electrons' damping isn't calculated, but taken as 0.1 eV. The transitions between bands are smeared by 0.1 eV, and their lifetimes, which would smooth peaks and dips, are left out.", "A reflectance is a flat surface's at normal incidence, and the colour is that of its mirror reflection in daylight. They and ε are means over polarisations. The film is free-standing and has that mean ε, and the sunlight is AM1.5G. The sphere is far smaller than the wavelength, and a value for a range is a mean over photon energy. The dip is the lowest clear local minimum from 390 to 750 nm, and its place is only rough.", "r²SCAN+rVV10 puts the filled d bands of Ag too high, so any transitions from them begin too low, in a true metal by some tenths of an eV."], "caution": "Some of these results are doubtful; see the notes after them.", "values": {"unscreened_plasma_energy_of_free_electrons_eV": null, "polarisation_of_plasmon_and_onset": "none, as they are those of the mean ε", "lowest_plasmon_eV": null, "interband_onset_eV": null, "reflectance_percent": {"450 nm": 48, "550 nm": 44, "633 nm": 42, "650 nm": 41}, "permittivity_at_633_nm": {"ε1": 8.8, "ε2": 13}, "dip_in_reflectance": {"wavelength_nm": 700, "reflectance_percent": 41}, "interband_ε2": {"0.5 eV": 34, "0.75 eV": 33, "1 eV": 20, "1.25 eV": 17, "1.5 eV": 15, "2 eV": 14, "3 eV": 14, "5 eV": 5.8}, "colour_CIELAB": {"L*": 72, "a*": 0, "b*": -4, "C*": 4}, "sunlight_absorbed_by_an_opaque_piece_percent": 53, "daylight_through_a_10_nm_film_percent": 29, "width_of_hyperbolic_range_eV": 0.0, "absorption_of_a_small_sphere_in_water_um2_per_um3": {"400 to 700 nm": 14, "700 to 1350 nm": 6.0}, "mean_interband_ε2_from_800_to_2500_nm": 23}, "structure": {"cell": {"a": 12.979, "b": 5.012, "c": 9.739, "beta": 106.33}, "sites": [["Ba", "2a", 0, 0, 0], ["Ba", "4i", 0.3814, 0, 0.318], ["Ag", "4i", 0.2975, 0, 0.6306], ["Bi", "4i", 0.0953, 0, 0.3845], ["Bi", "4i", 0.2864, 0, 0.9259]], "relaxed_in": "r²SCAN+rVV10", "starting_structure": "a calculated one from the Alexandria database"}, "ground_state": {"method": "r²SCAN+rVV10", "program": "dft", "energy_above_hull_meV_per_atom": 68, "magnetic_order": "none"}, "notes_on_the_results": {"notes": ["In this method it is a semimetal, whose few free carriers depend on how the Fermi level is smeared. Their plasma energy comes out about 1.1 eV (1.3 along b, 1.3 at 25° from c and 0.5 at 42° from a), which is too rough to count as a value, and the plasmon gets none either.", "Up to 8 eV, the mean ε₂ of the transitions between bands has local peaks of 34 at 0.6 eV and 17 at 2.6 eV. It is already over 1 at 0.3 eV, the lowest energy that is looked at, so no onset is given.", "At 633 nm, depending on the polarisation, the reflectance runs from 38 to 44%, a contrast of 6 points.", "The absorption of a small sphere of it in water has no strong, clear peak between 0.5 and 5 eV, but rises to 86 μm² per μm³ by 5 eV. The sphere's plasmon needs ε₁ near −3.5 and a small ε₂.", "From 2.64 eV to 4.57 eV, ε₁ is negative for one polarisation and positive for another, and that is the widest of several such stretches. But to count as hyperbolic it has to be larger in size than ε₂ in both, and no such range is 0.05 eV wide. Within that stretch it comes nearest at 3.72 eV, where ε is −3.9 + 7.9i along b and 2.4 + 8.9i at 31° from a.", "The remaining notes are on the crystal's structure and ground state.", "The ground state's bands, in r²SCAN+rVV10, touch or overlap only slightly, and that functional can close a real gap.", "Spin–orbit coupling takes the ground state's density of states at the Fermi level from 0.08 to 0.11 per eV per atom."]}, "run_times": {"this_property": ["r²SCAN+rVV10 single point with independent-particle optics (9 atoms, 240 k-points, 160 bands, k·p interpolation between the k-points): 1.7 min on 16 vCPUs (Intel Xeon)."]}}